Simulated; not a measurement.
{"formula": "TaWZn4", "space_group": "F-43m", "property": "Bader charges", "method": {"name": "r²SCAN, with Bader's analysis of the density", "program": "our DFT code", "known_error": "In our tests on over 100 crystals, our DFT code's and VASP's mean charges of an element differed by 0.01 e in the median, and by about 0.3 e at most, in perchlorates, where our DFT code's match a calculation with all the electrons."}, "notes": ["A Bader charge is not an oxidation state: in a salt it's usually smaller, and in an alloy it also counts how the atoms share the space.", "Our own script averages the atoms' charges, and gives any maximum of the density on a bond between two like atoms of a non-metal or metalloid to those atoms.", "Electrons between the atoms, as in an electride, count as an atom's unless the density has a maximum there.", "The values leave out spin–orbit coupling."], "values": {"mean_charges_e": {"Ta": 0.94, "W": -0.14, "Zn": -0.2}, "mean_basin_volumes_Å3": {"Ta": 15.6, "W": 19.0, "Zn": 12.4}}, "structure": {"cell": {"a": 6.955}, "sites": [["Ta", "4a", 0, 0, 0], ["W", "4c", 0.25, 0.25, 0.25], ["Zn", "16e", 0.6246, 0.6246, 0.6246]], "relaxed_in": "r²SCAN", "starting_structure": "a calculated one from the Alexandria database"}, "ground_state": {"method": "r²SCAN", "program": "our DFT code", "energy_above_hull_meV_per_atom": 14, "magnetic_order": "none"}, "run_times": {"this_property": ["Our DFT code, r²SCAN single point with Bader charges (6 atoms, 1,024 k-points): 22 s on 4 vCPUs (AMD EPYC)."]}}